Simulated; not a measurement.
{"material": "amorphous SiO₂/largely crystalline HfO₂ with an oxide layer of 50% Be and 50% V", "family": "dipole layers between amorphous silica and largely crystalline hafnia", "design": {"dopant": "V", "codopant": "Be", "share": 50}, "added_cations_1e14_per_cm2": {"Be": 3.63, "V": 3.63}, "method": "Learned potentials made this structure. NEP89 quenched the two films, and PET-MAD relaxed them, and then, with every mass set to 25 u, melted the middle of the stack at 5000 K, held it at 3200 K for 4.5 ps, cooled it to 1400 K in 9 ps and then to 100 K, and relaxed it. r²SCAN at 500 eV (PAW, Γ point, dipole correction) then relaxed it for up to 12 steps, towards 0.12 eV/Å. Atoms tagged 0 stayed where the potentials put them, and those tagged 2 moved as one body. The undoped stacks' and crystalline oxides' values were calculated beforehand in the DFT code, with the same PAW files. A threshold shift is the vacuum step of a blank, which is the same stack with a layer of HfO₂, less this stack's.", "check_against_measurements": "This method missed its check: for six elements, differences between mean shifts were 0.32 V off, where 0.25 was allowed and predicting no change gives 0.44. That supports a large change's direction, and not its size. The other quantities are unchecked. No measured shift was compared for Be. No measured shift was compared for V.", "limits": "There is no silicon channel, gate metal or fixed charge, and the layer was put at the interface by hand. The potentials have no explicit long-range electrostatics. PET-MAD's energies favour large dipoles more than r²SCAN's do, so it probably exaggerates differences between layers. The slab's free faces can set its gap. The melt's height is fixed by an assumed volume for each oxide, which the added thickness mostly repeats.", "note": "This is one small glass. Its step scatters from glass to glass by 0.6 to 1.2 V, depending on the layer, so only the mean of many is a prediction. A state's shares are as the DFT code divides it among the atoms, and another division would give other shares.", "zero_of_the_shifts": "The blank only adds HfO₂ to HfO₂, which should shift nothing, yet its vacuum step lies 0.26 ± 0.05 V from that of the stack with no layer, for an unknown cause. So the zero of these shifts is unsure by about that much, and those from the blank were mostly more negative than the measured ones.", "threshold_shift_of_all_cells_V": {"mean": 0.004, "standard_error": 0.084, "cells": 123, "mean_from_the_stack_with_no_layer": 0.261}, "r2SCAN": {"vacuum_step_hafnia_less_silica_eV": -1.776, "slab_gap_eV": 2.235, "highest_filled_state_shares": {"O": 0.94, "Si": 0.02, "Hf": 0.01, "V": 0.0, "Be": 0.02}, "lowest_empty_state_shares": {"O": 0.28, "Si": 0.01, "Hf": 0.01, "V": 0.69, "Be": 0.0}, "threshold_shift_V": 0.481, "largest_force_left_eV_per_angstrom": 0.112, "dopants": {"Be": {"effective_coordination_number": 3.1, "oxygen_bond_angstrom": 1.552, "share_of_its_oxygens_on_Si": 0.23, "share_of_its_oxygens_on_Hf": 0.77}, "V": {"effective_coordination_number": 3.7, "oxygen_bond_angstrom": 1.703, "share_of_its_oxygens_on_Si": 0.38, "share_of_its_oxygens_on_Hf": 0.44}}, "Si_O_Si_bridges": 40, "oxygens_on_one_Si": 16, "O_O_bonds": 0}, "structure_from_the_learned_potentials": {"cell_angstrom": [10.5, 10.5, 29.0], "elements": "O O Si O O O O Si O O O Si O O O Si O Si Si O O O O O O O Si O Si Si O O O Si O O Si O Si O Si O O O O Si O O Si O Si O O O O Si O O Si O O Si Si O O Si Si O Si Si O O O O Hf O O O O O O O O O Hf Hf O Hf Hf O O Hf O Hf O O O Hf O Hf Hf O O O O O O Hf Hf O O O Hf Hf O O Hf O Hf O O Hf O O O Hf O O O O Hf Hf O Hf O O O Hf O O O O Hf Hf O V O O O V Be O O Be V O Be O O O O O O Be V O", "tags": "1000100110000110010010110010011010101111100110011111001110000100111100112212111222122212111221121121212122212211121212112222122111122211211121211111111111111111111111", "positions_angstrom": [[6.377, 9.102, 10.03], [10.329, 9.98, 5.591], [3.38, 1.358, 6.294], [6.757, 5.049, 8.488], [0.523, 9.467, 10.251], [6.169, 8.656, 5.791], [4.841, 9.188, 7.973], [3.668, 8.766, 11.575], [2.544, 1.798, 15.403], [3.032, 5.545, 5.366], [8.821, 7.913, 5.667], [7.364, 7.682, 6.334], [7.902, 3.769, 6.519], [8.231, 7.367, 10.512], [3.366, 2.089, 10.581], [0.332, 0.782, 6.409], [10.494, 8.426, 7.699], [4.27, 2.064, 9.253], [10.331, 9.633, 8.788], [9.469, 2.91, 8.515], [9.486, 3.72, 11.12], [4.723, 3.605, 9.115], [5.669, 5.503, 10.756], [5.482, 0.987, 9.374], [10.488, 4.592, 6.811], [1.016, 7.548, 5.4], [10.342, 3.381, 9.79], [3.54, 8.05, 6.028], [9.413, 3.357, 6.954], [4.555, 6.09, 11.726], [3.573, 4.14, 14.29], [0.295, 0.471, 8.013], [0.79, 2.147, 10.183], [10.304, 8.426, 6.069], [4.069, 7.367, 10.904], [1.853, 0.997, 5.974], [1.018, 9.63, 11.785], [7.313, 7.812, 13.026], [8.114, 8.598, 15.981], [7.796, 5.35, 12.272], [1.94, 1.945, 11.282], [9.912, 2.078, 6.087], [6.963, 6.157, 6.031], [6.987, 3.364, 10.595], [0.787, 4.627, 9.288], [3.625, 4.202, 6.132], [1.872, 6.428, 7.531], [2.14, 8.523, 12.067], [7.718, 8.444, 9.42], [3.806, 9.796, 10.328], [6.023, 4.35, 9.731], [1.804, 0.522, 11.957], [3.558, 1.579, 7.901], [3.666, 2.724, 5.442], [7.721, 2.88, 13.101], [5.133, 9.894, 9.399], [7.278, 7.204, 15.873], [4.324, 0.111, 5.827], [2.386, 6.914, 6.048], [5.187, 4.408, 6.5], [7.48, 7.823, 7.934], [8.298, 6.93, 12.102], [4.714, 9.126, 6.372], [2.556, 3.998, 7.356], [0.01, 9.704, 13.09], [7.367, 1.614, 17.536], [8.004, 3.844, 11.771], [1.685, 2.992, 12.498], [6.7, 4.818, 6.877], [1.29, 4.928, 7.767], [9.823, 6.925, 12.574], [8.757, 9.672, 9.177], [6.394, 5.736, 23.57], [1.144, 8.49, 21.809], [10.387, 10.41, 18.068], [1.136, 5.762, 21.618], [4.495, 7.199, 15.663], [4.238, 3.19, 16.893], [9.79, 4.149, 20.011], [4.648, 8.492, 21.797], [4.646, 0.516, 21.612], [6.394, 0.486, 23.565], [8.555, 8.975, 17.52], [2.891, 5.737, 23.564], [9.896, 9.61, 22.107], [8.142, 1.772, 23.202], [2.866, 7.082, 19.918], [8.143, 7.021, 23.199], [8.069, 8.623, 19.461], [0.095, 0.117, 15.99], [4.688, 5.45, 18.001], [4.644, 1.774, 23.196], [4.642, 3.24, 21.807], [4.189, 5.236, 15.895], [6.828, 7.066, 19.356], [9.894, 8.174, 23.634], [3.231, 0.217, 17.361], [4.916, 3.54, 18.909], [6.392, 8.177, 23.621], [4.742, 6.74, 19.517], [4.644, 7.026, 23.191], [1.81, 8.75, 15.112], [6.392, 2.927, 23.631], [6.264, 4.658, 20.023], [1.14, 3.237, 21.806], [9.891, 5.732, 23.57], [8.15, 8.486, 21.809], [4.591, 10.417, 19.146], [9.889, 4.356, 22.099], [9.89, 2.925, 23.627], [6.299, 4.287, 15.151], [1.637, 3.297, 17.435], [8.175, 5.357, 19.454], [2.89, 4.358, 22.099], [9.924, 9.531, 19.891], [2.897, 8.176, 23.62], [5.656, 8.158, 14.112], [9.897, 0.484, 23.578], [3.367, 8.726, 16.55], [7.846, 2.277, 16.024], [2.891, 2.926, 23.626], [2.897, 9.609, 22.096], [8.149, 0.511, 21.621], [4.645, 5.761, 21.614], [8.437, 5.024, 17.556], [1.142, 1.773, 23.198], [2.898, 0.485, 23.563], [9.407, 7.0, 19.597], [6.174, 0.512, 17.302], [6.392, 9.701, 19.947], [1.125, 3.553, 19.386], [6.394, 4.358, 22.101], [8.14, 3.233, 21.807], [1.141, 7.023, 23.198], [8.753, 1.055, 18.116], [2.805, 10.0, 20.038], [8.141, 5.761, 21.618], [0.997, 7.305, 19.407], [2.95, 4.08, 19.967], [2.395, 5.71, 16.284], [1.139, 0.514, 21.618], [4.456, 8.462, 18.294], [6.4, 9.609, 22.096], [7.989, 5.362, 15.736], [0.976, 1.365, 19.07], [0.309, 9.403, 14.809], [9.555, 8.28, 15.26], [5.766, 1.485, 14.698], [6.713, 2.793, 18.388], [6.869, 2.674, 14.646], [1.681, 0.529, 20.147], [4.633, 9.167, 12.787], [4.69, 9.635, 15.453], [5.917, 0.037, 15.779], [2.929, 1.982, 16.902], [4.07, 1.805, 19.134], [1.563, 4.912, 17.192], [1.175, 8.669, 17.959], [3.329, 5.003, 11.697], [1.37, 5.577, 13.558], [7.157, 9.639, 15.221], [9.548, 5.276, 14.716], [0.984, 5.477, 18.501], [10.355, 5.986, 13.62], [2.452, 4.44, 13.069], [4.968, 6.411, 13.242]]}, "structure_after_r2SCAN": {"cell_angstrom": [10.5, 10.5, 29.0], "elements": "O O Si O O O O Si O O O Si O O O Si O Si Si O O O O O O O Si O Si Si O O O Si O O Si O Si O Si O O O O Si O O Si O Si O O O O Si O O Si O O Si Si O O Si Si O Si Si O O O O Hf O O O O O O O O O Hf Hf O Hf Hf O O Hf O Hf O O O Hf O Hf Hf O O O O O O Hf Hf O O O Hf Hf O O Hf O Hf O O Hf O O O Hf O O O O Hf Hf O Hf O O O Hf O O O O Hf Hf O V O O O V Be O O Be V O Be O O O O O O Be V O", "tags": "1000100110000110010010110010011010101111100110011111001110000100111100112212111222122212111221121121212122212211121212112222122111122211211121211111111111111111111111", "positions_angstrom": [[6.387, 9.087, 10.029], [10.329, 9.98, 5.591], [3.38, 1.358, 6.294], [6.757, 5.049, 8.488], [0.562, 9.427, 10.216], [6.169, 8.656, 5.791], [4.841, 9.188, 7.973], [3.679, 8.724, 11.531], [2.604, 1.778, 15.259], [3.032, 5.545, 5.366], [8.821, 7.913, 5.667], [7.364, 7.682, 6.334], [7.902, 3.769, 6.519], [8.253, 7.327, 10.461], [3.4, 2.058, 10.583], [0.332, 0.782, 6.409], [10.494, 8.426, 7.699], [4.287, 2.056, 9.243], [10.331, 9.633, 8.788], [9.469, 2.91, 8.515], [9.54, 3.68, 11.1], [4.723, 3.605, 9.115], [5.72, 5.485, 10.764], [5.501, 0.978, 9.361], [10.488, 4.592, 6.811], [1.016, 7.548, 5.4], [10.381, 3.354, 9.765], [3.54, 8.05, 6.028], [9.413, 3.357, 6.954], [4.569, 6.047, 11.698], [3.613, 4.062, 14.181], [0.295, 0.471, 8.013], [0.828, 2.105, 10.121], [10.304, 8.426, 6.069], [4.068, 7.317, 10.874], [1.853, 0.997, 5.974], [1.046, 9.598, 11.74], [7.34, 7.761, 12.958], [8.159, 8.585, 15.857], [7.859, 5.312, 12.241], [1.957, 1.904, 11.24], [9.912, 2.078, 6.087], [6.963, 6.157, 6.031], [7.017, 3.346, 10.561], [0.81, 4.614, 9.289], [3.625, 4.202, 6.132], [1.872, 6.428, 7.531], [2.159, 8.494, 12.05], [7.729, 8.435, 9.412], [3.816, 9.768, 10.302], [6.037, 4.335, 9.722], [1.831, 0.486, 11.928], [3.558, 1.579, 7.901], [3.666, 2.724, 5.442], [7.799, 2.824, 13.03], [5.151, 9.886, 9.392], [7.319, 7.193, 15.762], [4.324, 0.111, 5.827], [2.386, 6.914, 6.048], [5.187, 4.408, 6.5], [7.48, 7.823, 7.934], [8.343, 6.893, 12.043], [4.714, 9.126, 6.372], [2.556, 3.998, 7.356], [-0.008, 9.703, 13.007], [7.413, 1.607, 17.403], [8.056, 3.81, 11.722], [1.664, 2.962, 12.44], [6.7, 4.818, 6.877], [1.29, 4.928, 7.767], [9.868, 6.923, 12.513], [8.765, 9.67, 9.2], [6.424, 5.749, 23.405], [1.174, 8.503, 21.644], [10.431, 10.416, 17.932], [1.166, 5.775, 21.453], [4.533, 7.216, 15.592], [4.276, 3.214, 16.738], [9.826, 4.166, 19.849], [4.678, 8.505, 21.633], [4.677, 0.53, 21.448], [6.425, 0.499, 23.4], [8.595, 8.978, 17.386], [2.922, 5.75, 23.399], [9.927, 9.623, 21.942], [8.172, 1.786, 23.038], [2.891, 7.089, 19.771], [8.173, 7.035, 23.035], [8.1, 8.624, 19.322], [0.12, 0.115, 15.849], [4.71, 5.466, 17.851], [4.674, 1.788, 23.031], [4.673, 3.253, 21.642], [4.233, 5.239, 15.737], [6.868, 7.071, 19.192], [9.924, 8.188, 23.47], [3.258, 0.221, 17.224], [4.959, 3.556, 18.748], [6.422, 8.19, 23.457], [4.77, 6.764, 19.355], [4.674, 7.04, 23.026], [1.844, 8.727, 14.98], [6.422, 2.94, 23.466], [6.3, 4.661, 19.866], [1.17, 3.251, 21.642], [9.921, 5.746, 23.405], [8.18, 8.5, 21.644], [4.632, 10.434, 18.995], [9.919, 4.37, 21.935], [9.921, 2.938, 23.462], [6.349, 4.261, 15.029], [1.666, 3.282, 17.264], [8.208, 5.364, 19.291], [2.921, 4.371, 21.935], [9.964, 9.538, 19.738], [2.927, 8.189, 23.456], [5.696, 8.14, 14.049], [9.927, 0.497, 23.414], [3.4, 8.738, 16.422], [7.898, 2.246, 15.896], [2.922, 2.939, 23.462], [2.927, 9.622, 21.931], [8.18, 0.524, 21.457], [4.675, 5.775, 21.449], [8.463, 5.022, 17.398], [1.172, 1.786, 23.034], [2.928, 0.498, 23.399], [9.445, 7.002, 19.438], [6.221, 0.504, 17.175], [6.423, 9.702, 19.794], [1.156, 3.566, 19.217], [6.424, 4.371, 21.936], [8.171, 3.246, 21.642], [1.171, 7.037, 23.034], [8.796, 1.051, 17.996], [2.832, 10.02, 19.88], [8.171, 5.774, 21.453], [1.029, 7.282, 19.227], [2.977, 4.081, 19.803], [2.435, 5.672, 16.105], [1.17, 0.528, 21.453], [4.485, 8.476, 18.167], [6.431, 9.622, 21.931], [8.039, 5.354, 15.577], [1.017, 1.373, 18.917], [0.343, 9.383, 14.701], [9.606, 8.249, 15.156], [5.792, 1.462, 14.582], [6.754, 2.802, 18.229], [6.902, 2.642, 14.537], [1.718, 0.546, 19.994], [4.666, 9.118, 12.725], [4.739, 9.644, 15.347], [5.971, 0.03, 15.657], [2.985, 1.984, 16.759], [4.111, 1.819, 18.955], [1.585, 4.881, 17.004], [1.224, 8.659, 17.803], [3.369, 4.935, 11.624], [1.432, 5.568, 13.463], [7.215, 9.635, 15.095], [9.633, 5.237, 14.623], [1.025, 5.473, 18.313], [10.419, 5.958, 13.525], [2.475, 4.386, 12.989], [4.96, 6.363, 13.226]]}, "run_times": ["melt and quench of 2 cells with the learned potential PET-MAD, 64 runs (166 atoms): 1,975 to 5,824 s each on 4 vCPUs (AMD EPYC, Intel Xeon).", "r²SCAN relaxation, 127 runs (166 atoms): 112 to 1,187 s each on 16 vCPUs (AMD EPYC, Intel Xeon).", "HSE06 single point, 4 runs (166 atoms): 580 to 856 s each on 16 vCPUs (AMD EPYC, Intel Xeon)."]}